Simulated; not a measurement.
{"formula": "Zr3Al2", "space_group": "P4_2/mnm", "property": "magnetic ground state among collinear orders", "method": {"name": "r²SCAN", "program": "dft", "known_error": "On metals with no moment on V to Ni or in an f shell in our tests, it told rightly whether a magnet has a net moment or is an antiferromagnet in 4 of 7, gave moments to 7 of 18 that have no magnetic order, and made weak magnets' moments several times too large. Its competing phases and elements may have used one too. Put on one zero, their energies agreed within 0.13 meV per atom in nine of ten, but about one magnetic run in fifty ended in another state."}, "caution": "Some of these results are doubtful; see the notes after them.", "values": {"magnetic_order": "none", "kind_of_order_is_decided_in_this_method": true, "net_moment_μB_per_formula_unit": 0.0}, "structure": {"cell": {"a": 7.66, "c": 6.977}, "sites": [["Zr", "4d", 0, 0.5, 0.25], ["Zr", "4f", 0.1582, 0.1582, 0], ["Zr", "4g", 0.3025, 0.6975, 0], ["Al", "8j", 0.3792, 0.3792, 0.2151]], "relaxed_in": "r²SCAN", "starting_structure": "a calculated one from the Materials Project"}, "ground_state": {"method": "r²SCAN", "program": "dft", "energy_above_hull_meV_per_atom": 37}, "notes_on_the_results": {"notes": ["Learned potentials relaxed some other structures of this formula and put them higher, and DFT didn't calculate them, so one may still be lower.", "No lower state came from starting with parallel or opposed spins. The first, coarse run had moments, which died in the relaxation."]}}